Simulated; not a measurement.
{"formula": "TlZnPO4", "space_group": "P2_1", "property": "surface energy and band edges", "of": {"face": "(1 0 0)", "termination": "Tl, with O at 0.25 Å beneath it as cut"}, "method": {"name": "r²SCAN on a slab, with HSE06 for the band edges that are marked so", "program": "dft", "known_error": "In our tests on ten faces, ionisation energies were on average 0.4 eV off in HSE06 and 0.8 in r²SCAN, and up to 1.1 and 1.7 too low (MgO), and seven faces' affinities 0.3 and 0.4 eV off on average, and up to 0.9 and 1.2; the surface energy is untested."}, "notes": ["The band edges are the crystal's own, and leave out the face's states in the gap.", "The cut parts a slightly buckled plane of atoms, and a face that ends in the whole plane can have very different values.", "The cut breaks 12.5 Tl–O (2.76 to 2.98 Å) and 4.2 Zn–O (1.94 Å) bonds per nm², for the two new faces together.", "The slab is bare and stoichiometric. A learned potential (PET-OMat) chose its cut and starting positions, from which r²SCAN relaxed it, with its middle held. A reconstruction may have been missed.", "The remaining notes are on the crystal's structure and ground state.", "The gap in r²SCAN is typically 20 to 30% too narrow, by our tests.", "With spin–orbit coupling a gap in r²SCAN is usually too narrow, so it needn't be nearer the real one than the gap without."], "caution": "Some of these results are doubtful; see the notes after them.", "structure": {"cell": {"a": 8.756, "b": 5.48, "c": 8.774, "beta": 90.91}, "sites": [["Tl", "2a", 0.0022, 0, 0.1888], ["Tl", "2a", 0.4953, 0.5201, 0.6809], ["Zn", "2a", 0.1731, 0.0118, 0.5975], ["Zn", "2a", 0.3286, 0.4863, 0.0742], ["P", "2a", 0.1912, 0.5118, 0.4005], ["P", "2a", 0.3072, 0.9891, 0.9316], ["O", "2a", 0.0321, 0.492, 0.3234], ["O", "2a", 0.2012, 0.3554, 0.5464], ["O", "2a", 0.2191, 0.7803, 0.0105], ["O", "2a", 0.2199, 0.23, 0.9583], ["O", "2a", 0.2264, 0.7809, 0.44], ["O", "2a", 0.3128, 0.4193, 0.2887], ["O", "2a", 0.3206, 0.9357, 0.7601], ["O", "2a", 0.467, 0.0111, 0.0063]], "relaxed_in": "r²SCAN", "starting_structure": "a calculated one from the Materials Project", "slab": {"atoms": 84, "thickness_A": 26.3, "surface_cell": {"a": 5.48, "b": 8.77, "gamma": 90.0}}}, "values": {"surface_energy_J_per_m2": 0.41, "ionisation_energy_eV": 6.37, "electron_affinity_eV": 2.14, "ionisation_energy_hse06_eV": 6.9, "electron_affinity_hse06_eV": 1.81, "gap_at_face_eV": 4.11, "filled_surface_states_above_valence_top_eV": 0.12, "tensile_surface_stress_averaged_over_directions_N_per_m": 1.2, "outer_atoms_move_out_from_slab_middle_A": {"Tl": -0.23}}, "ground_state": {"method": "r²SCAN", "program": "dft", "energy_above_hull_meV_per_atom": 0, "magnetic_order": "none"}, "notes_on_the_results": {"notes": ["Relaxing moves O atoms by up to 1.4 Å, so the values are of a face that has rearranged, and may no longer end as it was cut.", "The values leave out spin–orbit coupling, which takes the crystal's gap from 4.23 to 4.00 eV, and can move both band edges.", "Another cut of this face gives 0.46 J/m²."]}, "run_times": {"this_property": ["The learned potential PET-OMat, first guess at the structure, which DFT may not use (28 atoms): 14 s on 4 vCPUs (Intel Xeon).", "The learned potential PET-OMat, screening and relaxations of candidate slabs, 3 runs (at most 128 atoms): from 5.4 min (1 face) to 16 min (12 faces) on 16 vCPUs, summing to 27 min.", "r²SCAN relaxation in a fixed cell, 8 runs (6 k-points, cell with vacuum): from 25 s (56 atoms, 7 steps) to 58 s (84 atoms, 7 steps) on 16 vCPUs (AMD EPYC), summing to 5.3 min.", "r²SCAN single point, 11 runs (cell with vacuum): from 14 s (56 atoms, 6 k-points) to 58 s (84 atoms, 12 k-points) on 16 vCPUs (AMD EPYC), summing to 6.0 min.", "r²SCAN single point, 4 runs: from 19 s (28 atoms, 32 k-points) to 36 s (28 atoms, 36 k-points) on 4 vCPUs (AMD EPYC), summing to 94 s.", "r²SCAN single point with band energies, 4 runs (84 atoms, cell with vacuum): from 77 s (8 k-points, bands at 18 k-points) to 1.9 min (12 k-points, bands at 29 k-points) on 16 vCPUs (AMD EPYC), summing to 6.7 min.", "r²SCAN single point with band energies, 2 runs (28 atoms, bands at 1 k-point): 13 s (16 k-points) and 14 s (18 k-points) on 4 vCPUs (AMD EPYC).", "HSE06 single point with band energies (28 atoms, 18 k-points, bands at 3 k-points): 37 s on 16 vCPUs (AMD EPYC).", "HSE06 single point, 3 runs (56 atoms, cell with vacuum): from 64 s (3 k-points) to 84 s (6 k-points) on 16 vCPUs (AMD EPYC), summing to 3.9 min.", "Together these used 13 vCPU-hours.", "These runs were for 4 cuts of its faces together."]}}